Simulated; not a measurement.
{"formula": "WMoTe2Se2", "space_group": "P-6m2", "property": "band gap under pressure", "method": {"name": "r²SCAN+rVV10, from cells of slightly less and more volume with the shape and atoms relaxed, at 0 K", "program": "dft", "known_error": "In our tests of r²SCAN on nine mostly stiff crystals without moments, the gap's dE/d ln V was on average 1.0 eV from the measured one and its dE/dP 7 meV per GPa, though a soft crystal's error per GPa can be many times that."}, "notes": ["Its molecules, chains or layers are only weakly bound to one another, so the modulus, and any slope per GPa, is rough.", "The slopes leave out spin–orbit coupling, which can change them.", "The remaining notes are on the crystal's structure and ground state.", "Without spin–orbit coupling, a narrow gap in r²SCAN+rVV10 of a compound of Sb, Te, Hg or Tl can be too wide as well as too narrow.", "With spin–orbit coupling a gap in r²SCAN+rVV10 is usually too narrow, so it needn't be nearer the real one than the gap without."], "structure": {"cell": {"a": 3.412, "c": 13.708}, "sites": [["W", "1a", 0, 0, 0], ["Mo", "1d", "1/3", "2/3", 0.5], ["Te", "2g", 0, 0, 0.3655], ["Se", "2h", "1/3", "2/3", 0.1187]], "relaxed_in": "r²SCAN+rVV10", "starting_structure": "a calculated one from the Alexandria database"}, "values": {"gap_slope_with_pressure_meV_per_GPa": 35.8, "gap_slope_with_log_volume_eV": -1.31, "least_direct_gap_slope_with_log_volume_eV": -1.31, "hydrostatic_bulk_modulus_GPa": 36.6}, "ground_state": {"method": "r²SCAN+rVV10", "program": "dft", "energy_above_hull_meV_per_atom": 35, "band_gap_eV": 0.77, "band_gap_with_spin_orbit_eV": 0.64, "magnetic_order": "none"}, "notes_on_the_results": {"notes": ["With 2% less and more volume (steps of 0.02 in ln V), and the shape and atoms relaxed, the pressure changes by +0.82 and −0.64 GPa, which is a bulk modulus of 36.6 GPa. Each 1% of volume changes a by 0.14% and c by 0.73%.", "The r²SCAN+rVV10 gap changes by +26 meV when squeezed and by −26 meV when stretched, so dE/d ln V is −1.31 eV and dE/dP is 35.8 meV per GPa.", "The gap stays direct, so the least direct gap has nearly the same slope."]}, "run_times": {"this_property": ["r²SCAN+rVV10 relaxation in a fixed cell, 5 runs (6 atoms, 363 k-points): from 18 s (3 steps) to 22 s (4 steps) on 4 vCPUs (AMD EPYC), summing to 97 s.", "r²SCAN+rVV10 single point with band energies, 3 runs (6 atoms, 243 k-points): from 12 s to 14 s (both of those: bands at 46 k-points) on 4 vCPUs (AMD EPYC), summing to 39 s.", "Together these used 9.1 vCPU-minutes."]}}